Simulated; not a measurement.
{"formula": "TlSbP2Se6", "space_group": "P2_1", "property": "large polarons", "method": {"name": "r²SCAN+rVV10, by Fröhlich's model and Feynman's solution of it, from the band masses, the Born charges and the vibrations at Γ, with the response to a field in r²SCAN", "program": "dft", "known_error": "In our tests on six simple semiconductors and halides, the electrons' coupling lay within 20% of the value that follows from measurements in five (listed by Devreese, arXiv:cond-mat/0004497) and was half of it in CuCl (whose measured phonon we took from memory), and holes, edges of d or f bands and compounds of Pb, Bi or Po weren't tested."}, "notes": ["Spin–orbit coupling is left out. Where an edge is made of the levels of Tl or Sb or Se, other than s levels, it can change that carrier's mass severalfold, and the other values change with the mass.", "Masses are in electron masses, at the polar phonons' energy from each band edge, and α is the Fröhlich coupling. The model leaves out short-range forces, which can trap a carrier whatever its α.", "Here k is in the reciprocal vectors of the cell that is given.", "The remaining notes are on the crystal's structure and ground state.", "The gap in r²SCAN+rVV10 is typically 20 to 30% too narrow, by our tests."], "caution": "Some of these results are doubtful; see the notes after them.", "structure": {"cell": {"a": 6.867, "b": 7.917, "c": 9.946, "beta": 90.57}, "sites": [["Tl", "2a", 0.1873, 0, 0.0028], ["Sb", "2a", 0.3176, 0.7172, 0.4847], ["P", "2a", 0.1943, 0.2945, 0.3213], ["P", "2a", 0.3017, 0.5068, 0.1902], ["Se", "2a", 0.0768, 0.7011, 0.7634], ["Se", "2a", 0.086, 0.7041, 0.2254], ["Se", "2a", 0.1533, 0.4147, 0.5238], ["Se", "2a", 0.3394, 0.4115, 0.9924], ["Se", "2a", 0.4214, 0.0967, 0.3208], ["Se", "2a", 0.4315, 0.0873, 0.6967]], "relaxed_in": "r²SCAN+rVV10", "starting_structure": "a calculated one from the Materials Project"}, "values": {"electron_frohlich_coupling": null, "electron_polaron_binding_meV": null, "electron_polaron_mass_m_e": null, "hole_frohlich_coupling": null, "hole_polaron_binding_meV": null, "hole_polaron_mass_m_e": null, "mean_longitudinal_polar_phonon_meV": null}, "ground_state": {"method": "r²SCAN+rVV10", "program": "dft", "energy_above_hull_meV_per_atom": 0, "magnetic_order": "none"}, "notes_on_the_results": {"notes": ["A polar vibration is so soft that the coupling depends on small errors in the forces. The lowest polar one lies at 32 cm⁻¹, and its kinetic energy is 61% Tl, 27% Se and 11% Sb. Adding (2.5 meV)² to the square of each vibration's energy changes the coupling by more than our limit of 8%.", "ε∞ is 8.57 and ε₀ is 19.5, and 1/ε∞ − 1/ε₀, as a mean over directions, is 0.0641. The longitudinal polar modes that screen most lie between 7 and 27 meV. One mean stands for them only roughly. Of all this, only ε∞ counts as a value.", "Electrons, at a point near k = (0.42, 0, 0.31): the conductivity mass is 0.75, and α uses ⟨√m⟩² = 0.84. Summed over the polar modes, α is 1.90, and with a mean phonon of 14 meV the length √(ħ/2mω) is 18.0 Å. The polaron is bound by 27.5 meV, and its mass is 1.1. With the band's anisotropy, the coupling is taken to add to the polaron's mass as α = 2.16 would in a round band. By direction and band, the masses run from about 0.42 to 1.7 or more, so one mass stands for them only roughly. None of these numbers for the electrons counts as a value, since they rest on that soft vibration, and since in r²SCAN+rVV10 another valley at Γ, or a flat stretch of the band, lies within 0.05 eV of their edge, and the model leaves that out.", "Holes, at the zone-boundary point k = (0.5, 0, 0): the conductivity mass is 1.1, and α uses ⟨√m⟩² = 1.2. Summed over the polar modes, α is 2.32, and with a mean phonon of 14 meV the length √(ħ/2mω) is 14.9 Å. The polaron is bound by 33.8 meV, and its mass is 1.9. With the band's anisotropy, the coupling is taken to add to the polaron's mass as α = 2.77 would in a round band. By direction and band, the masses run from about 0.61 to 3.9 or more, so one mass stands for them only roughly. Another valley at a point near k = (0.13, 0.34, 0.07), 0.06 eV further from the gap, is left out. None of these numbers for the holes counts as a value, since they rest on that soft vibration."]}, "run_times": {"this_property": ["r²SCAN+rVV10 finite-difference Γ-point phonons with their ground state (20 atoms, 36 k-points): 5.2 min on 16 vCPUs (AMD EPYC).", "r²SCAN DFPT permittivity and Born charges with their ground state (20 atoms, 36 k-points, further k-points of its own for the field's response): 72 s on 16 vCPUs (AMD EPYC).", "r²SCAN+rVV10 single point with band energies, 7 runs (20 atoms, 24 k-points): from 6 s (bands at 5 k-points) to 52 s (bands at 197 k-points) on 16 vCPUs, summing to 2.4 min.", "r²SCAN+rVV10 single point with band energies (20 atoms, 24 k-points, bands at 1 k-point): 22 s on 4 vCPUs (AMD EPYC).", "Together these used 2.4 vCPU-hours."]}}